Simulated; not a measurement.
{"formula": "Sc11In9Ga4", "space_group": "Cmmm", "property": "orbital make-up of the electronic states", "method": {"name": "r²SCAN, with Löwdin's projections of the states", "program": "our DFT code", "known_error": "In our tests on 61 crystals, our DFT code and VASP agreed within 0.05 eV on a centre and 1 point on a share nine times in ten, but another choice of orbitals often changes a share by 10 to 60% of itself, and typically moves a centre by 0.1 eV, or by 0.3 for an early metal's d and 0.7 for a metal's p."}, "notes": ["Our DFT code projects the states on free atoms' orbitals, made orthogonal by Löwdin's method, and our own script averages over energy, so counts and shares are approximate.", "A shell's centre is the mean energy of the middle 80% of its filled states, over all its element's atoms, and its marks are the means around their 10% and 90% points. Its count includes its share of the bonds, so a formally empty shell has one too.", "Energies are from the Fermi level, and states are counted down to −17 eV. A shell may have gaps between its marks, so its centre is a mean and needn't be a level. Weight in a distant band can pull a mark far out, and the centre too.", "Densities of states are of both spins, and are converged to about 5%, except beside narrow peaks and in dips. Those at the Fermi level are averaged over about 0.1 eV, so beside a steep edge they take in its tail.", "The rest of the states lies in shells that aren't named, such as most elements' outer s, or in no orbital, as between the atoms. Most metals' empty p shells aren't projected on, so their neighbours' counts and shares take in part of that weight.", "The d shell of Sc is wide enough to take in part of the neighbours' states, so its weight in the filled states and at the Fermi level can be too high.", "These states are calculated without spin–orbit coupling, which would split In 5p.", "The remaining notes are on the crystal's structure and ground state.", "r²SCAN can give a metal moments that are too large, or that the real one lacks, and can choose the wrong order."], "caution": "The crystal's structure or ground state is in some doubt; see the notes after the results.", "structure": {"cell": {"a": 13.908, "b": 21.372, "c": 3.419}, "sites": [["Sc", "2a", 0, 0, 0], ["Sc", "4g", 0.3029, 0, 0], ["Sc", "4i", 0, 0.1629, 0], ["Sc", "4i", 0, 0.3733, 0], ["Sc", "8p", 0.2305, 0.176, 0], ["In", "2c", 0.5, 0, 0.5], ["In", "8q", 0.1072, 0.2659, 0.5], ["In", "8q", 0.1396, 0.0745, 0.5], ["Ga", "8q", 0.1563, 0.3992, 0.5]], "relaxed_in": "r²SCAN", "starting_structure": "a calculated one from the Alexandria database"}, "values": {"filled_shells": {"Sc 3d": {"electrons_per_atom": 1.9, "centre_eV": -1.66, "lower_mark_eV": -5.3, "upper_mark_eV": -0.2}, "In 5s": {"electrons_per_atom": 1.1, "centre_eV": -6.12, "lower_mark_eV": -8.4, "upper_mark_eV": -2.9}, "In 5p": {"electrons_per_atom": 2.3, "centre_eV": -2.87, "lower_mark_eV": -6.7, "upper_mark_eV": -0.9}, "Ga 4s": {"electrons_per_atom": 1.2, "centre_eV": -6.78, "lower_mark_eV": -8.8, "upper_mark_eV": -3.2}, "Ga 4p": {"electrons_per_atom": 2.4, "centre_eV": -2.81, "lower_mark_eV": -6.8, "upper_mark_eV": -0.8}}, "states_at_the_fermi_level_per_eV_per_atom": 0.4, "mean_states_per_eV_per_atom_in_ranges_from_the_fermi_level": {"−1.5 to 0 eV": 0.52, "−0.3 to 0 eV": 0.54, "0 to 0.3 eV": 0.43, "0 to 1.5 eV": 0.86}, "shares_at_the_fermi_level_percent": {"Sc 3d": 74, "In 5p": 12, "Ga 4p": 7, "In 5s": 2, "the rest": 5}, "states_at_the_fermi_level_per_eV_per_atom_of_its_element": {"Sc 3d": 0.65, "In 5s": 0.019, "In 5p": 0.13, "Ga 4s": 0.011, "Ga 4p": 0.16}}, "ground_state": {"method": "r²SCAN", "program": "our DFT code", "energy_above_hull_meV_per_atom": 39, "magnetic_order": "antiferromagnetic"}, "notes_on_the_results": {"notes": ["Within 1.5 eV of the Fermi level the density of states, per eV and atom and averaged over about 0.1 eV, is highest (1.22) at +0.90 eV. Within 1.5 eV of the Fermi level it is lowest (0.36) at +0.10 eV.", "The remaining notes are on the crystal's structure and ground state.", "Started from a learned potential's guess instead, DFT relaxes the crystal into another form, with space group Cmmm and 21.51 Å³ per atom, which is 9 meV per atom lower, and which the energy above the hull doesn't count."]}, "run_times": {"this_property": ["Our DFT code, r²SCAN single point with density of states (24 atoms, 90 k-points, 684-point k-mesh for the density of states, spin-polarised): 19 min on 16 vCPUs (Intel Xeon)."]}}